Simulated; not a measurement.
{"formula": "Ag2Ga2TeS3", "space_group": "C2", "property": "surface energy and band edges", "of": {"face": "(2 0 -1)", "terminations": ["S, with Ga at 0.37 Å beneath it as cut", "Ag, with S at 0.45 Å beneath it as cut"]}, "method": {"name": "r²SCAN on a slab, with HSE06 for the band edges that are marked so", "program": "dft", "known_error": "In our tests on ten faces, ionisation energies were on average 0.4 eV off in HSE06 and 0.8 in r²SCAN, and up to 1.1 and 1.7 too low (MgO), and seven faces' affinities 0.3 and 0.4 eV off on average, and up to 0.9 and 1.2; the surface energy is untested."}, "notes": ["The cut breaks 5.5 Ag–S (2.58 to 2.59 Å), 2.7 Ag–Te (2.79 Å) and 2.7 Ga–S (2.30 Å) bonds per nm², for the two new faces together.", "The slab's two sides differ, so its energy and stress are their means, and any pair of numbers is in the order of the terminations.", "The slab is bare and stoichiometric. A learned potential (PET-OMat) chose its cut and starting positions, from which r²SCAN relaxed it, with its middle held. A reconstruction may have been missed.", "The values leave out spin–orbit coupling.", "The remaining notes are on the crystal's structure and ground state.", "r²SCAN puts Cu's and Ag's filled d levels too high, so such a compound's gap is typically 0.6 to 1.1 eV too narrow, and can close."], "caution": "Some of these results are doubtful; see the notes after them.", "structure": {"cell": {"a": 12.124, "b": 5.797, "c": 6.044, "beta": 117.53}, "sites": [["Ag", "4c", 0.143, 0, 0.8735], ["Ga", "4c", 0.1292, 0.4557, 0.3928], ["Te", "2a", 0, 0.703, 0], ["S", "2b", 0, 0.2462, 0.5], ["S", "4c", 0.2492, 0.7123, 0.7033]], "relaxed_in": "r²SCAN", "starting_structure": "a calculated one, made by putting other elements into a structure from the Materials Project or the Crystallography Open Database and relaxing it with the learned potential PET-OMat", "slab": {"atoms": 32, "thickness_A": 20.7, "surface_cell": {"a": 5.8, "b": 6.91, "gamma": 65.2}}}, "values": {"mean_surface_energy_J_per_m2": 0.37, "ionisation_energy_eV": [5.82, 5.59], "electron_affinity_eV": [4.49, 4.26], "ionisation_energy_hse06_eV": [6.22, 5.96], "electron_affinity_hse06_eV": [4.3, 4.05], "mean_tensile_surface_stress_averaged_over_directions_N_per_m": -0.2, "outer_atoms_move_out_from_slab_middle_A": [{"S": -0.17}, {"Ag": -0.75}]}, "ground_state": {"method": "r²SCAN", "program": "dft", "energy_above_hull_meV_per_atom": 25, "magnetic_order": "none"}, "notes_on_the_results": {"notes": ["Relaxing moves Ag atoms by up to 1.2 Å, so the values are of a face that has rearranged, and may no longer end as it was cut."]}, "run_times": {"this_property": ["The learned potential PET-OMat, first guess at the structure, which DFT may not use (8 atoms): 7 s on 4 vCPUs (Intel Xeon).", "The learned potential PET-OMat, screening and relaxations of candidate slabs, 4 runs (at most 128 atoms): from 44 s (1 face) to 7.8 min (15 faces) on 16 vCPUs (AMD EPYC), summing to 11 min.", "r²SCAN single point, 10 runs (cell with vacuum): from 19 s to 34 s (both of those: 32 atoms, 12 k-points) on 16 vCPUs (AMD EPYC), summing to 4.3 min.", "r²SCAN single point, 6 runs: from 12 s (8 atoms, 54 k-points) to 29 s (24 atoms, 6 k-points, cell with vacuum) on 4 vCPUs (AMD EPYC), summing to 2.0 min.", "r²SCAN relaxation in a fixed cell, 4 runs (9 k-points, cell with vacuum): from 21 s (24 atoms, 5 steps) to 46 s (32 atoms, 5 steps) on 16 vCPUs (AMD EPYC), summing to 2.2 min.", "r²SCAN single point with band energies, 2 runs (32 atoms, 12 k-points, bands at 29 k-points, cell with vacuum): 64 to 71 s each on 16 vCPUs (AMD EPYC).", "r²SCAN single point with band energies, 2 runs (8 atoms, bands at 1 k-point): 12 s (48 k-points) and 14 s (75 k-points) on 4 vCPUs (AMD EPYC).", "HSE06 single point with band energies (8 atoms, 75 k-points, bands at 3 k-points): 38 s on 16 vCPUs (AMD EPYC).", "HSE06 single point, 2 runs (24 atoms, 6 k-points, cell with vacuum): 5.2 to 6.9 min each on 16 vCPUs (AMD EPYC).", "Together these used 8.8 vCPU-hours.", "These runs were for 6 cuts of its faces together."]}}